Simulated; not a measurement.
{"formula": "Li2Se", "space_group": "Fm-3m", "property": "relaxed structure and ground state", "method": {"name": "PBE0", "program": "dft", "in_general": "The crystal is relaxed with density functional theory in a plane-wave PAW code, using PBE0, a hybrid functional with a quarter of exact exchange, with spin. DFT starts from a learned potential's guess (PET-MAD or PET-OMat) where that lies near the starting structure, and from the starting structure too where the guess goes far. A few collinear magnetic orders are tried wherever a moment survives, and the relaxation keeps the starting symmetry unless such an order lowers it. All this is at 0 K, for perfectly ordered crystals, without zero-point energy, spin–orbit coupling, a Hubbard U or long-range dispersion forces. Here r²SCAN relaxes each crystal first and searches its magnetic orders. PBE0 then relaxes it again on a coarser k-mesh, and its energy is corrected to the usual mesh by the change that r²SCAN shows between the two. In HSE06, where we tested it, that leaves an error of about 2 meV per atom in an insulator, and up to 20 in a metal. Where both functionals give a crystal no moments and a gap of over 0.15 eV, and r²SCAN shows that the coarser mesh displaces its structure, that is corrected in the same way."}, "structure": {"cell": {"a": 5.974}, "sites": [["Li", "8c", 0.25, 0.25, 0.25], ["Se", "4a", 0, 0, 0]], "relaxed_in": "PBE0", "starting_structure": "a measured one from the Crystallography Open Database", "before_relaxation": {"space_group": "Fm-3m", "cell": {"a": 6.005}, "sites": [["Li", "8c", 0.25, 0.25, 0.25], ["Se", "4a", 0, 0, 0]]}}, "values": {"volume_Å3_per_atom": 17.77, "density_g_per_cm3": 2.89, "formation_energy_eV_per_atom": -1.401, "band_gap_eV": 4.48, "least_direct_gap_eV": 5.08, "magnetic_order": "none"}, "measured": ["Measured at an unlisted temperature: a = 6.005 Å (Zintl et al., Zeitschrift für Elektrochemie und angewandte physikalische Chemie 40, 588, 1934; COD 1011373). Cells that old were often given in kX units, and so may be 0.2% too short. The relaxed volume is 1.5% smaller."], "notes_on_the_results": {"notes": ["Relaxed Li₂Se: space group Fm-3m, 3 atoms in the primitive cell, 17.77 Å³ per atom, 2.89 g/cm³", "Neighbours: Li has 4 Se at 2.59 Å [LiSe₄ tetrahedron]. Se has 8 Li at 2.59 Å [SeLi₈ cube]. The shortest Li–Li distance is 2.99 Å.", "Formation energy: −1.401 eV per atom, from bcc Li (space group Im-3m) and trigonal Se (space group P3_121).", "Magnetism: no moments.", "r²SCAN had relaxed the crystal to 17.86 Å³ per atom.", "Band gap (PBE0): 4.48 eV, indirect, from Γ to X. The least direct gap is 5.08 eV, at Γ. On this structure r²SCAN's gap is 3.47 eV, and its least direct gap is 4.13 eV."]}, "run_times": {"this_calculation": ["r²SCAN single point, 4 runs (3 atoms): from 4 s (9×9×9 k-mesh) to 5 s (6×6×6 k-mesh, spin-polarised) on 4 vCPUs (Intel Xeon), summing to 17 s.", "r²SCAN relaxation (3 atoms, 6×6×6 k-mesh, 2 steps): 4 s on 4 vCPUs (Intel Xeon).", "PBE0 relaxation (3 atoms, 4×4×4 k-mesh, 4 steps): 8 s on 16 vCPUs (AMD EPYC).", "r²SCAN single point with band energies, 2 runs (3 atoms, 6×6×6 k-mesh): 4 s (bands at 46 k-points) and 4 s (bands at 6 k-points) on 4 vCPUs (Intel Xeon).", "PBE0 single point with band energies (3 atoms, 5×5×5 k-mesh, bands at 2 k-points): 6 s on 16 vCPUs (AMD EPYC).", "Together these used 5.7 vCPU-minutes."]}}